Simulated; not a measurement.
{"formula": "CaAgIn", "space_group": "P-62m", "property": "relaxed structure and formation energy", "method": {"name": "r²SCAN", "program": "dft", "known_error": "On alloys and other crystals with few anions or none in our tests, it missed measured formation enthalpies by 0.05 eV per atom and volumes by 1.5% on average. Its competing phases and elements may have used any of our builds. Put on one zero, their energies agreed within 0.13 meV per atom in nine of ten, but about one magnetic run in fifty ended in another state."}, "notes": ["A learned potential took the relaxation's first steps, and DFT finished it. No distortion of lower symmetry was looked for, except any that an order of spins or orbitals brings, so the crystal may be unstable against one.", "The hull is built from a list of measured and predicted phases of these elements, in the same method. Most of those were relaxed by a learned potential and then loosely by DFT, which in a few left the potential's cell as it was.", "In our tests the cohesive energies of 22 transition metals missed by 0.4 eV per atom on average, and a compound carries its elements' errors in proportion.", "The states at the Fermi level are averaged over about 0.1 eV.", "A label such as Ag1 counts that element's sites, in the structure's order.", "The formation energy is relative to fcc Ca, fcc Ag and tetragonal In."], "structure": {"cell": {"a": 7.827, "c": 4.137}, "sites": [["Ca", "3f", 0.4059, 0, 0], ["Ag", "1a", 0, 0, 0], ["Ag", "2d", "1/3", "2/3", 0.5], ["In", "3g", 0.7443, 0, 0.5]], "relaxed_in": "r²SCAN", "before_relaxation": {"source": "a calculated one from the Alexandria database", "space_group": "P-62m", "cell": {"a": 7.801, "c": 4.272}, "sites": [["Ca", "3f", 0.4079, 0, 0], ["Ag", "1a", 0, 0, 0], ["Ag", "2d", "1/3", "2/3", 0.5], ["In", "3g", 0.7488, 0, 0.5]]}}, "values": {"formation_energy_eV_per_atom": -0.436, "energy_above_hull_meV_per_atom": 19, "cohesive_energy_eV_per_atom": 2.89, "band_gap_eV": 0.0, "states_at_fermi_level_per_eV_per_atom": 0.53, "unenhanced_sommerfeld_coefficient_mJ_per_K2_per_mol_of_atoms": 1.25, "density_g_per_cm3": 5.96, "volume_Å3_per_atom": 24.39, "magnetic_order": "none", "dimensions_of_bonding": 3, "is_polar": false, "nearest_neighbours_Å": {"Ag–In": 2.88, "Ca–Ag": 3.15}, "neighbours": {"Ca": "5 Ag (4 at 3.15 and 1 at 3.18 Å) and 6 In (2 at 3.36 and 4 at 3.47 Å)", "Ag1": "6 In at 2.88 Å and 3 Ca at 3.18 Å", "Ag2": "3 In at 2.96 Å and 6 Ca at 3.15 Å", "In": "4 Ag (2 at 2.88 and 2 at 2.96 Å), 6 Ca (2 at 3.36 and 4 at 3.47 Å) and 2 In at 3.47 Å"}, "lowest_mixture_of_other_formulas": [{"formula": "Ca3Ag2In4", "space_group": "C2/m", "share_of_atoms": 0.652, "formation_energy_eV_per_atom": -0.499, "structure_is_from": "Alexandria"}, {"formula": "Ca2Ag2In", "space_group": "C2/c", "share_of_atoms": 0.217, "formation_energy_eV_per_atom": -0.416, "structure_is_by_analogy": true}, {"formula": "Ca2Ag7", "space_group": "Cmcm", "share_of_atoms": 0.13, "formation_energy_eV_per_atom": -0.218, "structure_is_from": "the Materials Project"}], "energy_above_that_mixture_meV_per_atom": 8}, "notes_on_the_results": {"notes": ["The crystal lies 19 meV per atom above another structure of this formula, one built by analogy with a form of CaAuIn, in space group Pnma. That structure has a formation energy of −0.455 eV per atom and 24.7 Å³ per atom, and is listed with 12 atoms in its primitive cell. On its own mesh of k-points, that structure's gap is zero in r²SCAN.", "No lower state came from starting with parallel or opposed spins."]}, "run_times": {"relaxation_and_ground_state": ["The learned potential PET-MAD, first guess at the structure, which DFT may not use (9 atoms): 11 s on 4 vCPUs (AMD EPYC).", "r²SCAN single point, 10 runs: from 13 s (9 atoms, 200 k-points, light settings) to 1.8 min (18 atoms, 100 k-points, spin-polarised, light settings) on 4 vCPUs (AMD EPYC), summing to 5.2 min.", "r²SCAN single point, 3 runs (18 atoms, spin-polarised, light settings): from 43 s (180 k-points) to 84 s (144 k-points) on 16 vCPUs (AMD EPYC), summing to 3.2 min.", "r²SCAN relaxation (9 atoms, 225 k-points, 4 steps): 21 s on 4 vCPUs (AMD EPYC).", "r²SCAN relaxation (9 atoms, 588 k-points, 8 steps): 33 s on 16 vCPUs (AMD EPYC).", "r²SCAN single point with band energies (9 atoms, 250 k-points, bands at 120 k-points): 17 s on 16 vCPUs (AMD EPYC).", "Together these used 88 vCPU-minutes."]}}